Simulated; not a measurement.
{"material": "amorphous Zr₀.₇P₀.₃O₁.₈₄N₀.₂ on 4H-SiC", "family": "amorphous insulators on GaN and silicon carbide", "design": {"channel": "4H-SiC", "host": "Zr", "guest": "P", "share": 0.3, "nitrogen": 0.1}, "what": "one periodic stack of amorphous Zr₀.₇P₀.₃O₁.₈₄N₀.₂ and 4H-SiC(0001), with two interfaces", "formula": "Zr23C120H24N8O71P10Si120", "method": "Quenched from the melt with the learned potential PET-MAD, and partly relaxed in r²SCAN with the channel's inner planes held. The barriers use this stack's line-up, HSE06 edges for the channel, and dielectric-dependent PBE0 edges for the vibrating glass. The channel is two mirrored halves, whose backs are capped with hydrogen and face each other across a gap.", "check_against_measurements": {"summary": "Barriers for holes were compared with 18 photoemission values from three groups, mostly of simple oxides on GaN. A change of insulator within one group's values was 0.63 eV off, against 1.03 eV for predicting no change, but among the metal oxides alone it was hardly better than predicting no change. Barriers for electrons failed the same check (1.6 eV off, no better than no change), and oxynitrides, the interface's own dipole and the other properties are unchecked.", "properties": {"barrier for holes": {"bar": "missed, with an error in a change of 0.63 eV, where 0.5 was allowed and predicting no change gives 1.03", "least_change_taken_as_resolved": "0.65 eV"}}, "failed": {"barrier for electrons": "an error in a change of 1.63 eV, against a bar of 0.50 and 1.60 for predicting no change"}}, "known_limit": "Against 12 measured cases on GaN and SiC, ten of this method's conduction edges were within about 0.8 eV, as often high as low. MgO's was about 3 eV too low, and that of an oxide of Al and Ti 1.5 eV too high. So a change in the barrier for electrons between insulators was no better than predicting none.", "caveats": ["By our own rule, a cell is partly crystallised if its cations' strongest Bragg peak is over half a perfect crystal's. Glassy ones have 0.15 to 0.4 of it, and some lie between.", "The hybrid's gaps of these glasses can miss those of real films by about 2 eV either way. Silica's is 9.9 eV against a measured 8.9 (Afanas'ev and Stesmans, 2000), and MgO's barriers on GaN are 2.3 eV for holes and 0.1 for electrons, against a measured 1.2 and 2.8 (Supardan and colleagues, 2019)."], "quench_ps": 13.8, "partly_crystallised": false, "strongest_bragg_peak_of_the_cations": 0.321, "barriers_ev": {"electrons": 1.619, "holes": 1.219}, "r2scan_gap_at_one_k_point_ev": 2.878, "largest_force_left_ev_angstrom": 0.092, "structure_from_learned_potential": {"lattice_angstrom": [[9.228, 5.328, 0.0], [-9.228, 5.328, 0.0], [0.0, 0.0, 44.82]], "sites_fractional": [["Si", 0.0026, 0.502, 0.6112], ["Si", 0.1627, 0.8351, 0.6122], ["Si", 0.9997, 0.0017, 0.6134], ["Si", 0.1656, 0.337, 0.6093], ["Si", 0.3318, 0.6685, 0.607], ["Si", 0.3312, 0.1672, 0.6123], ["Si", 0.4949, 0.5004, 0.6094], ["Si", 0.6607, 0.829, 0.6126], ["Si", 0.4966, 0.0014, 0.6127], ["Si", 0.6641, 0.333, 0.6123], ["Si", 0.8295, 0.6658, 0.6131], ["Si", 0.8314, 0.1702, 0.6124], ["C", 0.1645, 0.6695, 0.5967], ["C", 0.3305, 0.0006, 0.598], ["C", 0.1652, 0.1685, 0.5981], ["C", 0.3309, 0.5012, 0.5949], ["C", 0.4992, 0.8363, 0.5974], ["C", 0.4988, 0.3335, 0.5976], ["C", 0.6655, 0.666, 0.5975], ["C", 0.8304, 0.9999, 0.5998], ["C", 0.6636, 0.167, 0.598], ["C", 0.8331, 0.5003, 0.599], ["C", 0.9952, 0.8329, 0.5983], ["C", 0.998, 0.334, 0.5966], ["Si", 0.1657, 0.6673, 0.5548], ["Si", 0.3329, 0.0002, 0.5557], ["Si", 0.1663, 0.1666, 0.5556], ["Si", 0.3329, 0.4998, 0.5538], ["Si", 0.5004, 0.8346, 0.5551], ["Si", 0.4999, 0.3328, 0.5554], ["Si", 0.6673, 0.667, 0.5553], ["Si", 0.8329, 0.9998, 0.5564], ["Si", 0.6659, 0.1667, 0.5557], ["Si", 0.8333, 0.5002, 0.5558], ["Si", 0.9986, 0.8331, 0.5559], ["Si", 0.9993, 0.3332, 0.5549], ["C", 0.1667, 0.5, 0.5413], ["C", 0.3333, 0.8333, 0.5413], ["C", 0.1667, 1.0, 0.5413], ["C", 0.3333, 0.3333, 0.5413], ["C", 0.5, 0.6667, 0.5413], ["C", 0.5, 0.1667, 0.5413], ["C", 0.6667, 0.5, 0.5413], ["C", 0.8333, 0.8333, 0.5413], ["C", 0.6667, 1.0, 0.5413], ["C", 0.8333, 0.3333, 0.5413], ["C", 0.0, 0.6667, 0.5413], ["C", 0.0, 0.1667, 0.5413], ["Si", 0.1667, 0.5, 0.4991], ["Si", 0.3333, 0.8333, 0.4991], ["Si", 0.1667, 1.0, 0.4991], ["Si", 0.3333, 0.3333, 0.4991], ["Si", 0.5, 0.6667, 0.4991], ["Si", 0.5, 0.1667, 0.4991], ["Si", 0.6667, 0.5, 0.4991], ["Si", 0.8333, 0.8333, 0.4991], ["Si", 0.6667, 1.0, 0.4991], ["Si", 0.8333, 0.3333, 0.4991], ["Si", 0.0, 0.6667, 0.4991], ["Si", 0.0, 0.1667, 0.4991], ["C", 0.1667, 0.6667, 0.485], ["C", 0.3333, 0.0, 0.485], ["C", 0.1667, 0.1667, 0.485], ["C", 0.3333, 0.5, 0.485], ["C", 0.5, 0.8333, 0.485], ["C", 0.5, 0.3333, 0.485], ["C", 0.6667, 0.6667, 0.485], ["C", 0.8333, 0.0, 0.485], ["C", 0.6667, 0.1667, 0.485], ["C", 0.8333, 0.5, 0.485], ["C", 0.0, 0.8333, 0.485], ["C", 0.0, 0.3333, 0.485], ["Si", 0.1667, 0.6667, 0.4429], ["Si", 0.3333, 0.0, 0.4429], ["Si", 0.1667, 0.1667, 0.4429], ["Si", 0.3333, 0.5, 0.4429], ["Si", 0.5, 0.8333, 0.4429], ["Si", 0.5, 0.3333, 0.4429], ["Si", 0.6667, 0.6667, 0.4429], ["Si", 0.8333, 0.0, 0.4429], ["Si", 0.6667, 0.1667, 0.4429], ["Si", 0.8333, 0.5, 0.4429], ["Si", 0.0, 0.8333, 0.4429], ["Si", 0.0, 0.3333, 0.4429], ["C", 1.0, 0.5, 0.429], ["C", 0.1667, 0.8333, 0.429], ["C", 0.0, 0.0, 0.429], ["C", 0.1667, 0.3333, 0.429], ["C", 0.3333, 0.6667, 0.429], ["C", 0.3333, 0.1667, 0.429], ["C", 0.5, 0.5, 0.429], ["C", 0.6667, 0.8333, 0.429], ["C", 0.5, 1.0, 0.429], ["C", 0.6667, 0.3333, 0.429], ["C", 0.8333, 0.6667, 0.429], ["C", 0.8333, 0.1667, 0.429], ["Si", 1.0, 0.5, 0.3867], ["Si", 0.1667, 0.8333, 0.3867], ["Si", 0.0, 0.0, 0.3867], ["Si", 0.1667, 0.3333, 0.3867], ["Si", 0.3333, 0.6667, 0.3867], ["Si", 0.3333, 0.1667, 0.3867], ["Si", 0.5, 0.5, 0.3867], ["Si", 0.6667, 0.8333, 0.3867], ["Si", 0.5, 1.0, 0.3867], ["Si", 0.6667, 0.3333, 0.3867], ["Si", 0.8333, 0.6667, 0.3867], ["Si", 0.8333, 0.1667, 0.3867], ["C", 0.1667, 0.6667, 0.3726], ["C", 0.3333, 0.0, 0.3726], ["C", 0.1667, 0.1667, 0.3726], ["C", 0.3333, 0.5, 0.3726], ["C", 0.5, 0.8333, 0.3726], ["C", 0.5, 0.3333, 0.3726], ["C", 0.6667, 0.6667, 0.3726], ["C", 0.8333, 0.0, 0.3726], ["C", 0.6667, 0.1667, 0.3726], ["C", 0.8333, 0.5, 0.3726], ["C", 0.0, 0.8333, 0.3726], ["C", 0.0, 0.3333, 0.3726], ["H", 0.1667, 0.6667, 0.3488], ["H", 0.3333, 0.0, 0.3488], ["H", 0.1667, 0.1667, 0.3488], ["H", 0.3333, 0.5, 0.3488], ["H", 0.5, 0.8333, 0.3488], ["H", 0.5, 0.3333, 0.3488], ["H", 0.6667, 0.6667, 0.3488], ["H", 0.8333, 0.0, 0.3488], ["H", 0.6667, 0.1667, 0.3488], ["H", 0.8333, 0.5, 0.3488], ["H", 0.0, 0.8333, 0.3488], ["H", 0.0, 0.3333, 0.3488], ["Si", 0.9999, 0.5043, 0.0023], ["Si", 0.1688, 0.8335, 0.0008], ["Si", 0.0037, 0.0066, 0.0015], ["Si", 0.1656, 0.3354, 0.0011], ["Si", 0.3247, 0.6614, 0.9998], ["Si", 0.3313, 0.1674, 0.9961], ["Si", 0.5018, 0.513, 0.9988], ["Si", 0.679, 0.839, 0.9996], ["Si", 0.4956, 0.9983, 0.9986], ["Si", 0.6712, 0.3419, 0.9991], ["Si", 0.8365, 0.6674, 0.003], ["Si", 0.8311, 0.1709, 0.0002], ["C", 0.1654, 0.6673, 0.0159], ["C", 0.3336, 0.004, 0.0136], ["C", 0.1695, 0.17, 0.0138], ["C", 0.3334, 0.5013, 0.0142], ["C", 0.5028, 0.8318, 0.0116], ["C", 0.5005, 0.3394, 0.0102], ["C", 0.6704, 0.6709, 0.0143], ["C", 0.8362, 0.0067, 0.0144], ["C", 0.6634, 0.1698, 0.0125], ["C", 0.8333, 0.5009, 0.0162], ["C", 0.0015, 0.8375, 0.014], ["C", 0.9981, 0.3356, 0.0142], ["Si", 0.1667, 0.6668, 0.057], ["Si", 0.3336, 0.0013, 0.0556], ["Si", 0.1677, 0.167, 0.0561], ["Si", 0.3337, 0.5004, 0.0562], ["Si", 0.5005, 0.8329, 0.0552], ["Si", 0.4997, 0.3341, 0.0549], ["Si", 0.6666, 0.6672, 0.0565], ["Si", 0.8335, 0.0012, 0.0565], ["Si", 0.6656, 0.1673, 0.0556], ["Si", 0.8331, 0.4996, 0.0573], ["Si", 0.0007, 0.8343, 0.0565], ["Si", 0.9995, 0.3336, 0.0565], ["C", 0.1667, 0.5, 0.0701], ["C", 0.3333, 0.8333, 0.0701], ["C", 0.1667, 1.0, 0.0701], ["C", 0.3333, 0.3333, 0.0701], ["C", 0.5, 0.6667, 0.0701], ["C", 0.5, 0.1667, 0.0701], ["C", 0.6667, 0.5, 0.0701], ["C", 0.8333, 0.8333, 0.0701], ["C", 0.6667, 1.0, 0.0701], ["C", 0.8333, 0.3333, 0.0701], ["C", 0.0, 0.6667, 0.0701], ["C", 0.0, 0.1667, 0.0701], ["Si", 0.1667, 0.5, 0.1124], ["Si", 0.3333, 0.8333, 0.1124], ["Si", 0.1667, 1.0, 0.1124], ["Si", 0.3333, 0.3333, 0.1124], ["Si", 0.5, 0.6667, 0.1124], ["Si", 0.5, 0.1667, 0.1124], ["Si", 0.6667, 0.5, 0.1124], ["Si", 0.8333, 0.8333, 0.1124], ["Si", 0.6667, 1.0, 0.1124], ["Si", 0.8333, 0.3333, 0.1124], ["Si", 0.0, 0.6667, 0.1124], ["Si", 0.0, 0.1667, 0.1124], ["C", 0.1667, 0.6667, 0.1264], ["C", 0.3333, 0.0, 0.1264], ["C", 0.1667, 0.1667, 0.1264], ["C", 0.3333, 0.5, 0.1264], ["C", 0.5, 0.8333, 0.1264], ["C", 0.5, 0.3333, 0.1264], ["C", 0.6667, 0.6667, 0.1264], ["C", 0.8333, 0.0, 0.1264], ["C", 0.6667, 0.1667, 0.1264], ["C", 0.8333, 0.5, 0.1264], ["C", 0.0, 0.8333, 0.1264], ["C", 0.0, 0.3333, 0.1264], ["Si", 0.1667, 0.6667, 0.1685], ["Si", 0.3333, 0.0, 0.1685], ["Si", 0.1667, 0.1667, 0.1685], ["Si", 0.3333, 0.5, 0.1685], ["Si", 0.5, 0.8333, 0.1685], ["Si", 0.5, 0.3333, 0.1685], ["Si", 0.6667, 0.6667, 0.1685], ["Si", 0.8333, 0.0, 0.1685], ["Si", 0.6667, 0.1667, 0.1685], ["Si", 0.8333, 0.5, 0.1685], ["Si", 0.0, 0.8333, 0.1685], ["Si", 0.0, 0.3333, 0.1685], ["C", 1.0, 0.5, 0.1825], ["C", 0.1667, 0.8333, 0.1825], ["C", 0.0, 0.0, 0.1825], ["C", 0.1667, 0.3333, 0.1825], ["C", 0.3333, 0.6667, 0.1825], ["C", 0.3333, 0.1667, 0.1825], ["C", 0.5, 0.5, 0.1825], ["C", 0.6667, 0.8333, 0.1825], ["C", 0.5, 1.0, 0.1825], ["C", 0.6667, 0.3333, 0.1825], ["C", 0.8333, 0.6667, 0.1825], ["C", 0.8333, 0.1667, 0.1825], ["Si", 1.0, 0.5, 0.2247], ["Si", 0.1667, 0.8333, 0.2247], ["Si", 0.0, 0.0, 0.2247], ["Si", 0.1667, 0.3333, 0.2247], ["Si", 0.3333, 0.6667, 0.2247], ["Si", 0.3333, 0.1667, 0.2247], ["Si", 0.5, 0.5, 0.2247], ["Si", 0.6667, 0.8333, 0.2247], ["Si", 0.5, 1.0, 0.2247], ["Si", 0.6667, 0.3333, 0.2247], ["Si", 0.8333, 0.6667, 0.2247], ["Si", 0.8333, 0.1667, 0.2247], ["C", 0.1667, 0.6667, 0.2388], ["C", 0.3333, 0.0, 0.2388], ["C", 0.1667, 0.1667, 0.2388], ["C", 0.3333, 0.5, 0.2388], ["C", 0.5, 0.8333, 0.2388], ["C", 0.5, 0.3333, 0.2388], ["C", 0.6667, 0.6667, 0.2388], ["C", 0.8333, 0.0, 0.2388], ["C", 0.6667, 0.1667, 0.2388], ["C", 0.8333, 0.5, 0.2388], ["C", 0.0, 0.8333, 0.2388], ["C", 0.0, 0.3333, 0.2388], ["H", 0.1667, 0.6667, 0.2627], ["H", 0.3333, 0.0, 0.2627], ["H", 0.1667, 0.1667, 0.2627], ["H", 0.3333, 0.5, 0.2627], ["H", 0.5, 0.8333, 0.2627], ["H", 0.5, 0.3333, 0.2627], ["H", 0.6667, 0.6667, 0.2627], ["H", 0.8333, 0.0, 0.2627], ["H", 0.6667, 0.1667, 0.2627], ["H", 0.8333, 0.5, 0.2627], ["H", 0.0, 0.8333, 0.2627], ["H", 0.0, 0.3333, 0.2627], ["O", 0.6295, 0.3353, 0.8176], ["O", 0.8716, 0.7368, 0.8553], ["Zr", 0.839, 0.2061, 0.7418], ["O", 0.0209, 0.6081, 0.8657], ["P", 0.1757, 0.5094, 0.6586], ["O", 0.158, 0.2467, 0.9097], ["O", 0.2663, 0.3739, 0.7566], ["O", 0.8191, 0.1661, 0.9639], ["Zr", 0.5228, 0.5617, 0.7608], ["O", 0.3403, 0.3732, 0.8389], ["O", 0.821, 0.6559, 0.6504], ["O", 0.3173, 0.1631, 0.96], ["P", 0.8712, 0.9283, 0.9421], ["P", 0.8499, 0.5219, 0.9501], ["O", 0.317, 0.6464, 0.6443], ["O", 0.1716, 0.8149, 0.9655], ["O", 0.2583, 0.8576, 0.7961], ["Zr", 0.1585, 0.4167, 0.9261], ["O", 0.7007, 0.1725, 0.7057], ["P", 0.8069, 0.162, 0.9285], ["O", 0.5162, 0.5645, 0.9632], ["O", 0.0858, 0.0016, 0.8773], ["O", 0.1162, 0.6383, 0.7461], ["O", 0.3612, 0.0906, 0.7614], ["O", 0.9362, 0.3036, 0.918], ["Zr", 0.564, 0.2216, 0.7805], ["O", 0.6311, 0.7972, 0.648], ["O", 0.5041, 0.3616, 0.7621], ["O", 0.6393, 0.65, 0.9137], ["O", 0.3371, 0.3544, 0.7006], ["O", 0.3886, 0.1014, 0.8221], ["Zr", 0.8296, 0.5124, 0.8412], ["N", 0.5539, 0.8584, 0.7016], ["O", 0.1176, 0.9677, 0.8173], ["O", 0.1356, 0.0303, 0.7247], ["N", 0.2381, 0.8644, 0.8535], ["P", 0.5048, 0.6243, 0.9314], ["O", 0.2258, 0.6406, 0.9045], ["O", 0.9048, 0.0674, 0.7376], ["P", 0.2475, 0.9438, 0.8224], ["O", 0.7061, 0.0896, 0.7798], ["O", 0.0178, 0.0064, 0.6494], ["O", 0.8314, 0.5219, 0.6966], ["O", 0.8259, 0.938, 0.797], ["O", 0.2837, 0.6366, 0.9646], ["O", 0.0066, 0.3589, 0.7692], ["Zr", 0.4837, 0.0117, 0.6932], ["O", 0.8418, 0.6482, 0.9664], ["Zr", 0.4974, 0.6635, 0.6796], ["Zr", 0.4676, 0.2915, 0.8496], ["O", 0.0018, 0.0144, 0.9639], ["O", 0.8693, 0.3488, 0.8405], ["Zr", 0.2337, 0.6765, 0.8603], ["O", 0.4415, 0.9032, 0.7463], ["O", 0.1548, 0.8377, 0.6482], ["N", 0.6411, 0.8323, 0.7581], ["O", 0.8748, 0.5551, 0.918], ["O", 0.4717, 0.5743, 0.8034], ["O", 0.4739, 0.4958, 0.6452], ["O", 0.375, 0.4984, 0.9168], ["Zr", 0.2229, 0.879, 0.7501], ["O", 0.0125, 0.8072, 0.7614], ["O", 0.1748, 0.3705, 0.6465], ["Zr", 0.8791, 0.8707, 0.7437], ["O", 0.6648, 0.3382, 0.6496], ["N", 0.029, 0.5036, 0.6501], ["Zr", 0.3108, 0.2276, 0.7363], ["Zr", 0.174, 0.4821, 0.7367], ["Zr", 0.1053, 0.9371, 0.681], ["P", 0.7922, 0.6391, 0.686], ["Zr", 0.8361, 0.338, 0.6777], ["O", 0.91, 0.8424, 0.9218], ["O", 0.501, 0.7647, 0.9307], ["Zr", 0.4821, 0.3446, 0.6756], ["O", 0.737, 0.8487, 0.9633], ["N", 0.2189, 0.5261, 0.8265], ["P", 0.3672, 0.5256, 0.8303], ["O", 0.4941, 0.002, 0.6492], ["O", 0.7431, 0.6402, 0.7563], ["O", 0.7089, 0.3805, 0.9618], ["O", 0.0236, 0.1879, 0.83], ["O", 0.4492, 0.6356, 0.8562], ["N", 0.6257, 0.5799, 0.6943], ["N", 0.4061, 0.6371, 0.7354], ["Zr", 0.0151, 0.3511, 0.8149], ["O", 0.7675, 0.9076, 0.8623], ["O", 0.85, 0.0361, 0.9224], ["Zr", 0.9575, 0.987, 0.8407], ["Zr", 0.0449, 0.8002, 0.8874], ["O", 0.8357, 0.1971, 0.648], ["Zr", 0.8985, 0.573, 0.7591], ["Zr", 0.6699, 0.7034, 0.8701], ["O", 0.155, 0.3384, 0.9656], ["Zr", 0.2469, 0.1257, 0.9156], ["O", 0.4152, 0.2151, 0.8896], ["O", 0.4616, 0.1951, 0.7054], ["O", 0.9777, 0.507, 0.9649], ["O", 0.6657, 0.1197, 0.9158], ["O", 0.5642, 0.8731, 0.8126], ["O", 0.7498, 0.3454, 0.7576], ["P", 0.5084, 0.8109, 0.7357], ["O", 0.2361, 0.541, 0.6901], ["O", 0.6358, 0.4928, 0.8595], ["N", 0.9041, 0.7931, 0.7006], ["O", 0.2671, 0.8999, 0.7033], ["P", 0.6782, 0.9307, 0.7897], ["O", 0.3359, 0.1738, 0.6487], ["O", 0.223, 0.9124, 0.9138], ["Zr", 0.3248, 0.8163, 0.9378], ["O", 0.4758, 0.9783, 0.963], ["O", 0.9201, 0.5704, 0.8015], ["O", 0.9814, 0.3601, 0.7108]]}, "structure_after_r2scan": {"lattice_angstrom": [[9.228, 5.328, 0.0], [-9.228, 5.328, 0.0], [0.0, 0.0, 44.82]], "sites_fractional": [["Si", 0.0035, 0.4997, 0.6113], ["Si", 0.1639, 0.8331, 0.612], ["Si", 0.0002, 0.9993, 0.6133], ["Si", 0.1661, 0.3346, 0.6091], ["Si", 0.3326, 0.6665, 0.6072], ["Si", 0.3316, 0.165, 0.6122], ["Si", 0.4953, 0.4978, 0.6095], ["Si", 0.6612, 0.8266, 0.6126], ["Si", 0.4977, 0.9993, 0.6124], ["Si", 0.6656, 0.3312, 0.6123], ["Si", 0.8308, 0.6635, 0.6127], ["Si", 0.8322, 0.1678, 0.612], ["C", 0.1654, 0.6678, 0.5967], ["C", 0.3315, 0.999, 0.5979], ["C", 0.1657, 0.1666, 0.5981], ["C", 0.3318, 0.4996, 0.5949], ["C", 0.4997, 0.8342, 0.5974], ["C", 0.4994, 0.3315, 0.5977], ["C", 0.6662, 0.6639, 0.5975], ["C", 0.831, 0.9978, 0.5998], ["C", 0.6644, 0.1652, 0.5979], ["C", 0.8341, 0.4986, 0.5989], ["C", 0.9961, 0.831, 0.5982], ["C", 0.9986, 0.332, 0.5965], ["Si", 0.1658, 0.667, 0.5549], ["Si", 0.3331, 0.9999, 0.5557], ["Si", 0.1663, 0.1664, 0.5556], ["Si", 0.333, 0.4996, 0.554], ["Si", 0.5004, 0.8342, 0.5552], ["Si", 0.5001, 0.3325, 0.5555], ["Si", 0.6673, 0.6665, 0.5554], ["Si", 0.8329, 0.9993, 0.5564], ["Si", 0.6659, 0.1664, 0.5557], ["Si", 0.8336, 0.4997, 0.5558], ["Si", 0.9988, 0.8328, 0.5559], ["Si", 0.9994, 0.3329, 0.5549], ["C", 0.1667, 0.5, 0.5413], ["C", 0.3333, 0.8333, 0.5413], ["C", 0.1667, 1.0, 0.5413], ["C", 0.3333, 0.3333, 0.5413], ["C", 0.5, 0.6667, 0.5413], ["C", 0.5, 0.1667, 0.5413], ["C", 0.6667, 0.5, 0.5413], ["C", 0.8333, 0.8333, 0.5413], ["C", 0.6667, 1.0, 0.5413], ["C", 0.8333, 0.3333, 0.5413], ["C", 0.0, 0.6667, 0.5413], ["C", 0.0, 0.1667, 0.5413], ["Si", 0.1667, 0.5, 0.4991], ["Si", 0.3333, 0.8333, 0.4991], ["Si", 0.1667, 1.0, 0.4991], ["Si", 0.3333, 0.3333, 0.4991], ["Si", 0.5, 0.6667, 0.4991], ["Si", 0.5, 0.1667, 0.4991], ["Si", 0.6667, 0.5, 0.4991], ["Si", 0.8333, 0.8333, 0.4991], ["Si", 0.6667, 1.0, 0.4991], ["Si", 0.8333, 0.3333, 0.4991], ["Si", 0.0, 0.6667, 0.4991], ["Si", 0.0, 0.1667, 0.4991], ["C", 0.1667, 0.6667, 0.485], ["C", 0.3333, 0.0, 0.485], ["C", 0.1667, 0.1667, 0.485], ["C", 0.3333, 0.5, 0.485], ["C", 0.5, 0.8333, 0.485], ["C", 0.5, 0.3333, 0.485], ["C", 0.6667, 0.6667, 0.485], ["C", 0.8333, 0.0, 0.485], ["C", 0.6667, 0.1667, 0.485], ["C", 0.8333, 0.5, 0.485], ["C", 0.0, 0.8333, 0.485], ["C", 0.0, 0.3333, 0.485], ["Si", 0.1667, 0.6667, 0.4429], ["Si", 0.3333, 0.0, 0.4429], ["Si", 0.1667, 0.1667, 0.4429], ["Si", 0.3333, 0.5, 0.4429], ["Si", 0.5, 0.8333, 0.4429], ["Si", 0.5, 0.3333, 0.4429], ["Si", 0.6667, 0.6667, 0.4429], ["Si", 0.8333, 0.0, 0.4429], ["Si", 0.6667, 0.1667, 0.4429], ["Si", 0.8333, 0.5, 0.4429], ["Si", 0.0, 0.8333, 0.4429], ["Si", 0.0, 0.3333, 0.4429], ["C", 1.0, 0.5, 0.429], ["C", 0.1667, 0.8333, 0.429], ["C", 0.0, 0.0, 0.429], ["C", 0.1667, 0.3333, 0.429], ["C", 0.3333, 0.6667, 0.429], ["C", 0.3333, 0.1667, 0.429], ["C", 0.5, 0.5, 0.429], ["C", 0.6667, 0.8333, 0.429], ["C", 0.5, 1.0, 0.429], ["C", 0.6667, 0.3333, 0.429], ["C", 0.8333, 0.6667, 0.429], ["C", 0.8333, 0.1667, 0.429], ["Si", 1.0, 0.5, 0.3867], ["Si", 0.1667, 0.8333, 0.3867], ["Si", 0.0, 0.0, 0.3867], ["Si", 0.1667, 0.3333, 0.3867], ["Si", 0.3333, 0.6667, 0.3867], ["Si", 0.3333, 0.1667, 0.3867], ["Si", 0.5, 0.5, 0.3867], ["Si", 0.6667, 0.8333, 0.3867], ["Si", 0.5, 1.0, 0.3867], ["Si", 0.6667, 0.3333, 0.3867], ["Si", 0.8333, 0.6667, 0.3867], ["Si", 0.8333, 0.1667, 0.3867], ["C", 0.1667, 0.6667, 0.3726], ["C", 0.3333, 0.0, 0.3726], ["C", 0.1667, 0.1667, 0.3726], ["C", 0.3333, 0.5, 0.3726], ["C", 0.5, 0.8333, 0.3726], ["C", 0.5, 0.3333, 0.3726], ["C", 0.6667, 0.6667, 0.3726], ["C", 0.8333, 0.0, 0.3726], ["C", 0.6667, 0.1667, 0.3726], ["C", 0.8333, 0.5, 0.3726], ["C", 0.0, 0.8333, 0.3726], ["C", 0.0, 0.3333, 0.3726], ["H", 0.1667, 0.6667, 0.3488], ["H", 0.3333, 0.0, 0.3488], ["H", 0.1667, 0.1667, 0.3488], ["H", 0.3333, 0.5, 0.3488], ["H", 0.5, 0.8333, 0.3488], ["H", 0.5, 0.3333, 0.3488], ["H", 0.6667, 0.6667, 0.3488], ["H", 0.8333, 0.0, 0.3488], ["H", 0.6667, 0.1667, 0.3488], ["H", 0.8333, 0.5, 0.3488], ["H", 0.0, 0.8333, 0.3488], ["H", 0.0, 0.3333, 0.3488], ["Si", 0.0008, 0.5026, 0.0023], ["Si", 0.1699, 0.8314, 0.0004], ["Si", 0.0033, 0.0044, 0.0013], ["Si", 0.1661, 0.3338, 0.0006], ["Si", 0.3264, 0.6601, 0.0005], ["Si", 0.3308, 0.1641, 0.9961], ["Si", 0.5014, 0.5092, 0.9993], ["Si", 0.6785, 0.8362, 0.9998], ["Si", 0.4965, 0.9957, 0.9984], ["Si", 0.672, 0.3401, 0.9988], ["Si", 0.8366, 0.6657, 0.0028], ["Si", 0.8313, 0.1681, 0.0001], ["C", 0.1658, 0.6657, 0.016], ["C", 0.3346, 0.002, 0.0135], ["C", 0.1693, 0.1682, 0.0136], ["C", 0.3336, 0.4989, 0.0145], ["C", 0.5037, 0.8304, 0.0121], ["C", 0.5008, 0.3367, 0.0101], ["C", 0.6704, 0.6684, 0.0144], ["C", 0.8362, 0.0045, 0.0143], ["C", 0.6641, 0.1681, 0.0123], ["C", 0.8337, 0.4994, 0.016], ["C", 0.0022, 0.8359, 0.0137], ["C", 0.9983, 0.3336, 0.014], ["Si", 0.1665, 0.6664, 0.057], ["Si", 0.3336, 0.0007, 0.0555], ["Si", 0.1677, 0.1667, 0.0558], ["Si", 0.3334, 0.4997, 0.0563], ["Si", 0.5009, 0.8325, 0.0553], ["Si", 0.4997, 0.3334, 0.0548], ["Si", 0.6668, 0.6669, 0.0565], ["Si", 0.8335, 0.0008, 0.0564], ["Si", 0.6656, 0.1671, 0.0554], ["Si", 0.8331, 0.4993, 0.0572], ["Si", 0.0009, 0.8341, 0.0562], ["Si", 0.9995, 0.3332, 0.0563], ["C", 0.1667, 0.5, 0.0701], ["C", 0.3333, 0.8333, 0.0701], ["C", 0.1667, 1.0, 0.0701], ["C", 0.3333, 0.3333, 0.0701], ["C", 0.5, 0.6667, 0.0701], ["C", 0.5, 0.1667, 0.0701], ["C", 0.6667, 0.5, 0.0701], ["C", 0.8333, 0.8333, 0.0701], ["C", 0.6667, 1.0, 0.0701], ["C", 0.8333, 0.3333, 0.0701], ["C", 0.0, 0.6667, 0.0701], ["C", 0.0, 0.1667, 0.0701], ["Si", 0.1667, 0.5, 0.1124], ["Si", 0.3333, 0.8333, 0.1124], ["Si", 0.1667, 1.0, 0.1124], ["Si", 0.3333, 0.3333, 0.1124], ["Si", 0.5, 0.6667, 0.1124], ["Si", 0.5, 0.1667, 0.1124], ["Si", 0.6667, 0.5, 0.1124], ["Si", 0.8333, 0.8333, 0.1124], ["Si", 0.6667, 1.0, 0.1124], ["Si", 0.8333, 0.3333, 0.1124], ["Si", 0.0, 0.6667, 0.1124], ["Si", 0.0, 0.1667, 0.1124], ["C", 0.1667, 0.6667, 0.1264], ["C", 0.3333, 0.0, 0.1264], ["C", 0.1667, 0.1667, 0.1264], ["C", 0.3333, 0.5, 0.1264], ["C", 0.5, 0.8333, 0.1264], ["C", 0.5, 0.3333, 0.1264], ["C", 0.6667, 0.6667, 0.1264], ["C", 0.8333, 0.0, 0.1264], ["C", 0.6667, 0.1667, 0.1264], ["C", 0.8333, 0.5, 0.1264], ["C", 0.0, 0.8333, 0.1264], ["C", 0.0, 0.3333, 0.1264], ["Si", 0.1667, 0.6667, 0.1685], ["Si", 0.3333, 0.0, 0.1685], ["Si", 0.1667, 0.1667, 0.1685], ["Si", 0.3333, 0.5, 0.1685], ["Si", 0.5, 0.8333, 0.1685], ["Si", 0.5, 0.3333, 0.1685], ["Si", 0.6667, 0.6667, 0.1685], ["Si", 0.8333, 0.0, 0.1685], ["Si", 0.6667, 0.1667, 0.1685], ["Si", 0.8333, 0.5, 0.1685], ["Si", 0.0, 0.8333, 0.1685], ["Si", 0.0, 0.3333, 0.1685], ["C", 1.0, 0.5, 0.1825], ["C", 0.1667, 0.8333, 0.1825], ["C", 0.0, 0.0, 0.1825], ["C", 0.1667, 0.3333, 0.1825], ["C", 0.3333, 0.6667, 0.1825], ["C", 0.3333, 0.1667, 0.1825], ["C", 0.5, 0.5, 0.1825], ["C", 0.6667, 0.8333, 0.1825], ["C", 0.5, 1.0, 0.1825], ["C", 0.6667, 0.3333, 0.1825], ["C", 0.8333, 0.6667, 0.1825], ["C", 0.8333, 0.1667, 0.1825], ["Si", 1.0, 0.5, 0.2247], ["Si", 0.1667, 0.8333, 0.2247], ["Si", 0.0, 0.0, 0.2247], ["Si", 0.1667, 0.3333, 0.2247], ["Si", 0.3333, 0.6667, 0.2247], ["Si", 0.3333, 0.1667, 0.2247], ["Si", 0.5, 0.5, 0.2247], ["Si", 0.6667, 0.8333, 0.2247], ["Si", 0.5, 1.0, 0.2247], ["Si", 0.6667, 0.3333, 0.2247], ["Si", 0.8333, 0.6667, 0.2247], ["Si", 0.8333, 0.1667, 0.2247], ["C", 0.1667, 0.6667, 0.2388], ["C", 0.3333, 0.0, 0.2388], ["C", 0.1667, 0.1667, 0.2388], ["C", 0.3333, 0.5, 0.2388], ["C", 0.5, 0.8333, 0.2388], ["C", 0.5, 0.3333, 0.2388], ["C", 0.6667, 0.6667, 0.2388], ["C", 0.8333, 0.0, 0.2388], ["C", 0.6667, 0.1667, 0.2388], ["C", 0.8333, 0.5, 0.2388], ["C", 0.0, 0.8333, 0.2388], ["C", 0.0, 0.3333, 0.2388], ["H", 0.1667, 0.6667, 0.2627], ["H", 0.3333, 0.0, 0.2627], ["H", 0.1667, 0.1667, 0.2627], ["H", 0.3333, 0.5, 0.2627], ["H", 0.5, 0.8333, 0.2627], ["H", 0.5, 0.3333, 0.2627], ["H", 0.6667, 0.6667, 0.2627], ["H", 0.8333, 0.0, 0.2627], ["H", 0.6667, 0.1667, 0.2627], ["H", 0.8333, 0.5, 0.2627], ["H", 0.0, 0.8333, 0.2627], ["H", 0.0, 0.3333, 0.2627], ["O", 0.6378, 0.3059, 0.8191], ["O", 0.878, 0.7128, 0.8563], ["Zr", 0.8449, 0.1935, 0.7409], ["O", 0.029, 0.5864, 0.8647], ["P", 0.1775, 0.5055, 0.6586], ["O", 0.154, 0.2286, 0.9088], ["O", 0.28, 0.3661, 0.7572], ["O", 0.8174, 0.1599, 0.9637], ["Zr", 0.5285, 0.5482, 0.76], ["O", 0.3551, 0.3551, 0.8368], ["O", 0.8253, 0.6502, 0.6499], ["O", 0.3149, 0.1542, 0.96], ["P", 0.8694, 0.9216, 0.942], ["P", 0.8529, 0.5212, 0.9501], ["O", 0.3181, 0.6433, 0.6446], ["O", 0.1766, 0.8125, 0.9653], ["O", 0.2635, 0.8363, 0.7959], ["Zr", 0.1594, 0.401, 0.9245], ["O", 0.7057, 0.165, 0.7054], ["P", 0.8052, 0.1547, 0.9284], ["O", 0.5145, 0.5561, 0.9637], ["O", 0.0885, 0.9777, 0.8774], ["O", 0.1211, 0.6218, 0.7463], ["O", 0.367, 0.075, 0.7612], ["O", 0.9361, 0.2948, 0.9178], ["Zr", 0.5707, 0.2054, 0.7806], ["O", 0.6318, 0.7935, 0.648], ["O", 0.5133, 0.3479, 0.7633], ["O", 0.6419, 0.6314, 0.9152], ["O", 0.3456, 0.3497, 0.7016], ["O", 0.3899, 0.0799, 0.822], ["Zr", 0.8364, 0.4893, 0.8404], ["N", 0.5604, 0.8513, 0.7017], ["O", 0.1184, 0.9388, 0.8174], ["O", 0.1437, 0.0263, 0.7237], ["N", 0.2458, 0.8442, 0.8536], ["P", 0.5057, 0.61, 0.9314], ["O", 0.2287, 0.6254, 0.9043], ["O", 0.9074, 0.0528, 0.7363], ["P", 0.2519, 0.9211, 0.8222], ["O", 0.7165, 0.0752, 0.7792], ["O", 0.0185, 0.0019, 0.6494], ["O", 0.8377, 0.518, 0.6967], ["O", 0.8342, 0.9232, 0.7965], ["O", 0.2903, 0.6361, 0.9652], ["O", 0.0179, 0.3389, 0.7682], ["Zr", 0.4897, 0.0027, 0.6927], ["O", 0.843, 0.6463, 0.9662], ["Zr", 0.5018, 0.6564, 0.6792], ["Zr", 0.4734, 0.2673, 0.85], ["O", 0.9994, 0.0118, 0.9637], ["O", 0.8916, 0.3359, 0.8364], ["Zr", 0.2419, 0.6564, 0.8596], ["O", 0.4479, 0.8892, 0.7471], ["O", 0.158, 0.8344, 0.6481], ["N", 0.6468, 0.8173, 0.7578], ["O", 0.8816, 0.5546, 0.9179], ["O", 0.4894, 0.5632, 0.8033], ["O", 0.4734, 0.4889, 0.6454], ["O", 0.3774, 0.4814, 0.917], ["Zr", 0.2299, 0.8625, 0.7497], ["O", 0.0202, 0.7952, 0.7599], ["O", 0.1762, 0.367, 0.6463], ["Zr", 0.8847, 0.8585, 0.7428], ["O", 0.6675, 0.3346, 0.6496], ["N", 0.0312, 0.5003, 0.6503], ["Zr", 0.3205, 0.216, 0.7367], ["Zr", 0.1811, 0.4698, 0.736], ["Zr", 0.1124, 0.9378, 0.6801], ["P", 0.799, 0.6347, 0.6853], ["Zr", 0.839, 0.3316, 0.6775], ["O", 0.9105, 0.8376, 0.9219], ["O", 0.5025, 0.7501, 0.9291], ["Zr", 0.4855, 0.338, 0.6754], ["O", 0.7356, 0.8428, 0.9634], ["N", 0.2327, 0.5078, 0.8257], ["P", 0.3819, 0.5087, 0.8296], ["O", 0.4967, 0.9985, 0.6489], ["O", 0.7486, 0.6273, 0.754], ["O", 0.7114, 0.3796, 0.9612], ["O", 0.0393, 0.1637, 0.8316], ["O", 0.4601, 0.6132, 0.8564], ["N", 0.6319, 0.574, 0.6934], ["N", 0.4123, 0.6259, 0.7349], ["Zr", 0.0353, 0.3243, 0.8135], ["O", 0.7685, 0.8795, 0.8615], ["O", 0.8437, 0.0266, 0.9222], ["Zr", 0.9603, 0.9597, 0.8405], ["Zr", 0.0523, 0.7767, 0.8871], ["O", 0.8367, 0.1924, 0.6478], ["Zr", 0.9007, 0.5602, 0.7581], ["Zr", 0.6771, 0.6782, 0.8713], ["O", 0.1562, 0.3357, 0.965], ["Zr", 0.2431, 0.1064, 0.9156], ["O", 0.4123, 0.1969, 0.8903], ["O", 0.4676, 0.1884, 0.7052], ["O", 0.9794, 0.506, 0.9649], ["O", 0.6653, 0.116, 0.9155], ["O", 0.5737, 0.8602, 0.8125], ["O", 0.7581, 0.3318, 0.7578], ["P", 0.515, 0.7994, 0.7356], ["O", 0.2384, 0.5328, 0.69], ["O", 0.643, 0.4689, 0.8598], ["N", 0.9113, 0.7889, 0.6995], ["O", 0.2745, 0.8916, 0.7035], ["P", 0.6865, 0.9166, 0.7894], ["O", 0.3352, 0.1688, 0.6488], ["O", 0.2266, 0.8973, 0.9136], ["Zr", 0.3301, 0.8072, 0.938], ["O", 0.4795, 0.9712, 0.9628], ["O", 0.9081, 0.5648, 0.8007], ["O", 0.9854, 0.351, 0.7104]]}, "definitions": "The barrier for holes is the channel's valence edge less the insulator's, and that for electrons is the insulator's conduction edge less the channel's. By our own rule, the glass's valence edge passes over one filled level for every 20 anions, which in oxides usually puts it 0.2 to 0.7 eV under the highest, and with nitrogen can put it further. Its conduction edge passes over up to as many empty levels that are spread over fewer than ten atoms.", "run_times": ["r²SCAN and HSE06 on the channel's crystal (8 atoms): 8 s on 16 vCPUs (Intel Xeon).", "melt, quench and vibrations of the glass with PET-MAD, 6 runs (101 atoms): 895 to 1,616 s each on 4 vCPUs (AMD EPYC, Intel Xeon).", "r²SCAN relaxation of the glass in the DFT code, 6 runs (101 atoms): 253 to 1,035 s each on 16 vCPUs (Intel Xeon).", "levels of the glass in the DFT code, once with HSE06 and twice with dielectric-dependent PBE0, 6 runs (101 atoms): 325 to 473 s each on 16 vCPUs (Intel Xeon).", "melt and quench of the insulator on the channel with PET-MAD, 10 runs (280 atoms): 1,413 to 1,715 s each on 16 vCPUs (AMD EPYC).", "r²SCAN relaxation of the stack in the DFT code, 10 runs (376 atoms): 266 to 658 s each on 16 vCPUs (Intel Xeon)."]}